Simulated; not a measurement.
{"formula": "C18H20N4NiO6", "space_group": "P-1", "property": "refractive index and optical absorption", "method": {"name": "r²SCAN+rVV10 by independent particles, moved to HSE06's gap, without excitons, local fields, phonons or spin–orbit coupling", "program": "dft", "known_error": "We have no test on magnets, and in our tests on 54 other crystals with direct gaps over 1.2 eV, it missed the refractive index measured below the gap by 3% on average."}, "notes": ["In a magnet one shift for all transitions is crude, and those within an ion's own shell, which colour many such crystals, are missing. Local fields would lower the index and the absorption most for light polarised perpendicular to its chains.", "The onsets share the error of HSE06's gap. In our tests on 44 magnetic insulators of 3d metals, HSE06 missed the measured gap, mostly an edge of absorption, by 0.7 eV on average, and was usually too wide.", "Coordinates of k are in the reciprocal axes of the conventional cell.", "The remaining notes are on the crystal's structure and ground state.", "Without a U, the gap in r²SCAN+rVV10 of a compound with moments on an open d shell can be several times too narrow.", "r²SCAN+rVV10 can choose the wrong magnetic order, or give one to a crystal that really has none."], "caution": "The crystal's structure or ground state is in some doubt; see the notes after the results.", "structure": {"cell": {"a": 6.825, "b": 8.489, "c": 8.704, "alpha": 100.89, "beta": 112.64, "gamma": 103.88}, "sites": [["N", "2i", 0.1317, 0.9873, 0.2497], ["N", "2i", 0.2637, 0.0652, 0.5393], ["H", "2i", 0.0715, 0.6474, 0.0701], ["H", "2i", 0.1674, 0.4453, 0.2361], ["H", "2i", 0.2752, 0.9765, 0.9022], ["H", "2i", 0.1806, 0.2366, 0.3939], ["H", "2i", 0.3148, 0.8494, 1.0087], ["H", "2i", 0.3166, 0.5347, 0.558], ["H", "2i", 0.3175, 0.1371, 0.6658], ["H", "2i", 0.3006, 0.526, 0.8607], ["H", "2i", 0.3748, 0.8263, 0.7245], ["H", "2i", 0.4843, 0.5354, 0.1735], ["Ni", "1a", 0, 0, 0], ["C", "2i", 0.1362, 0.6854, 0.2113], ["C", "2i", 0.1675, 0.8495, 0.3051], ["C", "2i", 0.1893, 0.5737, 0.3052], ["C", "2i", 0.191, 0.1116, 0.393], ["C", "2i", 0.2514, 0.8978, 0.4887], ["C", "2i", 0.2735, 0.6242, 0.4882], ["C", "2i", 0.3067, 0.7871, 0.5834], ["C", "2i", 0.3778, 0.2769, 0.0151], ["C", "2i", 0.4787, 0.5363, 0.9233], ["O", "2i", 0.1944, 0.8764, 0.9249], ["O", "2i", 0.2463, 0.2339, 0.0804], ["O", "2i", 0.4009, 0.1733, 0.9019]], "relaxed_in": "r²SCAN+rVV10", "starting_structure": "a measured one from the Crystallography Open Database"}, "values": {"refractive_index_at_long_wavelengths": 1.75, "electronic_permittivity": 3.05, "refractive_index_at_589_nm": 1.78, "refractive_index_at_589_nm_by_polarisation": {"at 20° from a": 1.58, "at 14° from c": 1.83, "at 9° from b": 1.92}, "birefringence_at_long_wavelengths": 0.303, "birefringence_at_589_nm": 0.336, "abbe_number": 29, "onset_of_direct_absorption_at_1_per_μm_eV": 4.82, "onset_above_band_gap_eV": 0.33, "onset_of_direct_absorption_at_10_per_μm_eV": 5.26, "direct_absorption_at_589_nm_per_μm": 0, "efficiency_of_an_ideal_solar_cell_0.5_μm_thick_by_direct_absorption_percent": 0.0}, "ground_state": {"method": "r²SCAN+rVV10", "program": "dft", "energy_above_hull_meV_per_atom": 132, "magnetic_order": "ferromagnetic", "kind_of_order_is_decided_in_this_method": false}, "notes_on_the_results": {"notes": ["Every transition is moved up by 1.31 eV, which makes the least direct gap 4.51 eV, as in HSE06. The band gap in HSE06 is 4.49 eV, and without phonons nothing is absorbed between the two.", "The transition across r²SCAN+rVV10's least direct gap, at the zone-boundary point k = (0.5, −0.5, 0), is forbidden or nearly so: its Kane energy 2|p|²/m is under 0.01 eV. The first transition at that point whose mean Kane energy is 1 eV or more lies 0.86 eV higher.", "Direct absorption that is under 1 per μm, but can still matter in a thick piece, begins at the least direct gap of 4.51 eV.", "Some polarisation reaches 1 per μm at 4.73 eV, and at 5.42 eV all of them do, a spread of 0.69 eV. The first polarisation lies at 52° from c and the last at 7° from a, 76° apart.", "Up to 12 eV, the mean ε₂, smoothed, has peaks of 5.6 at 5.8 eV, 3.6 at 6.8 eV, 1.7 at 8.2 eV and 1.8 at 9.4 eV.", "The remaining notes are on the crystal's structure and ground state.", "The magnetic order is undecided, since the lowest states are too close to rank with confidence.", "The gap depends on the order: in r²SCAN+rVV10 and on the same k-points, another state, with opposed spins and no net moment, has a gap that is 0.14 eV wider."]}, "run_times": {"this_property": ["HSE06 single point with band energies (49 atoms, 18 k-points, bands at 9 k-points, spin-polarised): 98 s on 16 vCPUs (AMD EPYC).", "r²SCAN+rVV10 single point with independent-particle optics, 2 runs (49 atoms, 112 k-points, spin-polarised): 2.2 min (1 k-point for the optics, 72 empty bands) and 46 min (115 empty bands) on 16 vCPUs (AMD EPYC).", "Together these used 13 vCPU-hours."]}}